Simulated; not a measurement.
{"formula": "Cu2NiMn3(PO4)6", "space_group": "P1", "property": "refractive index and optical absorption", "method": {"name": "r²SCAN+U by independent particles, moved to HSE06's gap, without excitons, local fields, phonons or spin–orbit coupling", "program": "dft", "known_error": "We have no test on magnets, and in our tests on 54 other crystals with direct gaps over 1.2 eV, it missed the refractive index measured below the gap by 3% on average."}, "notes": ["HSE06 can hold up moments and open a false gap in a compound that is really a metal, as many with one d electron or a mixed valence are.", "The onsets share the error of HSE06's gap. In our tests on 44 magnetic insulators of 3d metals, HSE06 missed the measured gap, mostly an edge of absorption, by 0.7 eV on average, and was usually too wide.", "The remaining notes are on the crystal's structure and ground state.", "r²SCAN binds monovalent Cu in oxides too weakly against divalent Cu and the metal, by about 0.1 eV for each Cu atom in our test against measurement. So it makes Cu₂O unstable against CuO and Cu, though the real one is stable.", "r²SCAN+U can choose the wrong magnetic order, or give one to a crystal that really has none."], "caution": "Some of these results are doubtful; see the notes after them.", "values": {"refractive_index_at_long_wavelengths": 2.02, "electronic_permittivity": 4.09, "refractive_index_at_589_nm": 2.25, "refractive_index_at_589_nm_by_polarisation": {"at 54° from c": 2.18, "at 22° from b": 2.24, "at 29° from a": 2.33}, "birefringence_at_long_wavelengths": 0.07, "birefringence_at_589_nm": 0.148, "abbe_number": null, "onset_of_direct_absorption_at_1_per_μm_eV": 2.11, "onset_above_band_gap_eV": 0.2, "onset_of_direct_absorption_at_10_per_μm_eV": 3.08, "direct_absorption_at_589_nm_per_μm": 0.9, "efficiency_of_an_ideal_solar_cell_0.5_μm_thick_by_direct_absorption_percent": 19.5}, "structure": {"cell": {"a": 8.164, "b": 8.363, "c": 8.381, "alpha": 60.26, "beta": 60.96, "gamma": 60.84}, "sites": [["Cu", "1a", 0, 0, 0], ["Cu", "1a", 0.4989, 0.512, 0.4912], ["Ni", "1a", 0.5878, 0.1426, 0.1333], ["Mn", "1a", 0.0765, 0.6426, 0.6393], ["Mn", "1a", 0.4269, 0.8551, 0.8566], ["Mn", "1a", 0.9295, 0.3551, 0.3541], ["P", "1a", 0.2454, 0.2453, 0.9603], ["P", "1a", 0.2573, 0.9577, 0.5382], ["P", "1a", 0.2697, 0.5335, 0.2461], ["P", "1a", 0.7469, 0.4706, 0.7382], ["P", "1a", 0.7587, 0.036, 0.4589], ["P", "1a", 0.7665, 0.7478, 0.0291], ["O", "1a", 0.0598, 0.3003, 0.1267], ["O", "1a", 0.0658, 0.1229, 0.5062], ["O", "1a", 0.0821, 0.489, 0.3097], ["O", "1a", 0.2249, 0.0661, 0.962], ["O", "1a", 0.2365, 0.953, 0.7361], ["O", "1a", 0.2425, 0.3995, 0.7557], ["O", "1a", 0.2428, 0.7291, 0.0736], ["O", "1a", 0.2654, 0.7462, 0.5873], ["O", "1a", 0.273, 0.5815, 0.4056], ["O", "1a", 0.4369, 0.2023, 0.9755], ["O", "1a", 0.4423, 0.9786, 0.3761], ["O", "1a", 0.4602, 0.3784, 0.2028], ["O", "1a", 0.5528, 0.6272, 0.8], ["O", "1a", 0.5691, 0.0031, 0.6241], ["O", "1a", 0.5703, 0.806, 0.0024], ["O", "1a", 0.7223, 0.4432, 0.5785], ["O", "1a", 0.7347, 0.2456, 0.4313], ["O", "1a", 0.7485, 0.588, 0.2339], ["O", "1a", 0.7874, 0.2799, 0.9001], ["O", "1a", 0.7895, 0.0307, 0.2682], ["O", "1a", 0.799, 0.9166, 0.0218], ["O", "1a", 0.9209, 0.5461, 0.6368], ["O", "1a", 0.9427, 0.6581, 0.8817], ["O", "1a", 0.9438, 0.8918, 0.5156]], "relaxed_in": "r²SCAN+U (U = 2.4 eV on Ni and 1.7 eV on Mn)", "starting_structure": "a calculated one from the Materials Project"}, "ground_state": {"method": "r²SCAN+U", "program": "dft", "energy_above_hull_meV_per_atom": 65, "magnetic_order": "antiferromagnetic", "kind_of_order_is_decided_in_this_method": false}, "notes_on_the_results": {"notes": ["Every transition is moved up by 1.45 eV, which makes the least direct gap 1.91 eV, as in HSE06. That is also its band gap.", "The transition across r²SCAN+U's least direct gap is forbidden or nearly so: its Kane energy 2|p|²/m is under 0.01 eV. No transition at that point up to 3.0 eV higher has a mean Kane energy of 1 eV.", "Some polarisation reaches 1 per μm at 1.94 eV, and at 2.15 eV all of them do, a spread of 0.22 eV. The first polarisation lies at 8° from c and the last at 57° from b, 65° apart. In between, the strongest absorption falls back to 0.49 per μm, at 2.06 eV.", "Up to 9 eV, the mean ε₂, smoothed by 0.1 eV, has peaks of 2.6 at 3.6 eV and 3.4 at 4.9 eV.", "Light of 589 nm lies above the direct gap, so the index there is the real part of a complex one, which we haven't tested and which can change fast with the wavelength. The mean index rises by 0.1582 from 656 to 486 nm, for an Abbe number of 7.9, which doesn't count, since the crystal absorbs at or near those wavelengths.", "Sunlight (AM1.5G) offers 16.7 mA/cm² above the band gap of 1.91 eV, of which a film 500 nm thick on a mirror, with no reflection at its front, absorbs 13.2. With only the radiative loss of a perfect absorber with that gap, a film's efficiency would be 19.5%. That is as uncertain as the absorption near the edge.", "The shift exceeds the gap that it corrects, so the strength of the absorption near the edge is uncertain. Where that absorption is strong, the index is uncertain too, even at long wavelengths. In a magnet one shift for all transitions is crude, and those within an ion's own shell, which colour many such crystals, are missing.", "The remaining notes are on the crystal's structure and ground state.", "The crystal's relaxation began in space group R3 with 36 atoms in the primitive cell, and didn't keep that symmetry.", "The magnetic order is undecided, since the lowest states are too close to rank with confidence.", "The gap depends on the order: in r²SCAN+U and on the same k-points, another state, with a net moment of 3.0 μB per formula unit, has a gap that is 0.07 eV narrower.", "The crystal has moments on Cu, which has no U, and in our tests on such compounds the gap in r²SCAN+U was typically a third of HSE06's."]}, "run_times": {"this_property": ["HSE06 single point with band energies (72 atoms, 4 k-points, bands at 4 k-points, spin-polarised): 1.7 min on 32 vCPUs (AMD EPYC).", "r²SCAN+U single point with independent-particle optics (72 atoms, 64 k-points, 503 bands, k·p interpolation between the k-points, spin-polarised): 5.8 min on 32 vCPUs (AMD EPYC).", "r²SCAN+U single point with independent-particle optics (72 atoms, 64 k-points, 1 k-point for the optics, 120 empty bands, spin-polarised): 30 min on 16 vCPUs (AMD EPYC).", "Together these used 12 vCPU-hours."]}}